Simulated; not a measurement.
{"formula": "BaAuScSe3", "space_group": "P2_1/m", "property": "Mössbauer parameters", "of": {"nucleus": "197Au"}, "method": {"name": "r²SCAN+rVV10", "program": "dft", "known_error": "Those of linear gold(I) were 11 to 38% too small, and those of square-planar gold(III) up to 1.9 mm/s off, most of all where the measured one is near zero."}, "notes": ["Spin–orbit coupling is left out, which can move the gradients at and beside Au. In our tests it moved some heavy elements' by next to nothing, and Bi's in Bi₂Se₃ by over half."], "caution": "The crystal's structure or ground state is in some doubt; see the notes after the results.", "values": {"sites": {"Au": {"isomer_shift_mm_per_s": null, "quadrupole_splitting_mm_per_s": 1.35, "Vzz_1e21_V_per_m2": 12.7, "asymmetry": 0.17, "Vzz_axis": "at 72° to its shortest bond (to Se)"}}}, "structure": {"cell": {"a": 8.203, "b": 4.094, "c": 9.461, "beta": 107.13}, "sites": [["Ba", "2e", 0.2203, 0.25, 0.2613], ["Au", "2e", 0.099, 0.25, 0.5937], ["Sc", "2e", 0.6807, 0.25, 0.1575], ["Se", "2e", 0.1026, 0.25, 0.8697], ["Se", "2e", 0.5489, 0.25, 0.8597], ["Se", "2e", 0.7159, 0.25, 0.4528]], "relaxed_in": "r²SCAN+rVV10", "starting_structure": "a calculated one from the Alexandria database"}, "ground_state": {"method": "r²SCAN+rVV10", "program": "dft", "energy_above_hull_meV_per_atom": 45, "magnetic_order": "none"}, "notes_on_the_results": {"notes": ["The parameters are for atoms at rest. Velocities are for the γ ray of 77.3 keV. The splitting has the sign of eQVzz, for the ground level's tabulated quadrupole moment Q of +547 mb (Stone, IAEA, INDC(NDS)-0833, 2021).", "At Au the isomer shift comes out as −1.44 mm/s.", "By Löwdin's projections in the DFT code, Au's d orbitals hold 9.74 electrons, and dxy + dx²−y² − (dxz + dyz)/2 − dz² is −0.02, with z along the axis of Vzz. These counts move charge from anions to cations, so they compare only between sites with like neighbours, and to about 0.03 electron. A positive imbalance makes Vzz more positive, but uneven p orbitals, which aren't counted, often outweigh it.", "The isomer shift is against a source in Pt, from the density at the nucleus by a straight line that is fitted to the measured shifts of 12 sites. It misses those by nearly a fifth of their range, so the shift isn't given as a value.", "The remaining notes are on the crystal's structure and ground state.", "In r²SCAN+rVV10, a gap as narrow as this crystal's is often half the real one, or less."]}, "run_times": {"this_property": ["r²SCAN+rVV10 single point with electric field gradients (12 atoms, 140 k-points): 26 s on 4 vCPUs (Intel Xeon).", "r²SCAN+rVV10 single point (12 atoms, 140 k-points): 17 s on 16 vCPUs (AMD EPYC).", "Together these used 6.3 vCPU-minutes."]}}